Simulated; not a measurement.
{"formula": "NiRu2", "space_group": "Cmcm", "property": "optical response and colour of a metal", "method": {"name": "r²SCAN", "program": "dft", "known_error": "In our tests on 21 metals, its reflectance near 633 nm missed the measured one by 4 percentage points in the median, but by 19 to 28 in copper, TiN and AuAl₂, and in an earlier test by 38 in VN."}, "notes": ["The spectrum is that of independent particles, without local fields or spin–orbit coupling. The free electrons' damping isn't calculated, but taken as 0.1 eV. The transitions between bands are smeared by 0.1 eV, and their lifetimes, which would smooth peaks and dips, are left out.", "A reflectance is a flat surface's at normal incidence, and the colour is that of its mirror reflection in daylight. They and ε are means over polarisations. The film is free-standing and has that mean ε, and the sunlight is AM1.5G. The sphere is far smaller than the wavelength, and a value for a range is a mean over photon energy.", "The lowest plasmon is taken as the first energy at which ε₁ rises through zero with an ε₂ under 2, or under 5 if that zero is sharp. The strongest peak of energy loss can lie far higher. Over 8 eV ε₁ often grazes zero, so the plasmon can be many eV wide, and another zero could have counted. Its energy hasn't been tested against measurement."], "values": {"unscreened_plasma_energy_of_free_electrons_eV": 4.57, "least_unscreened_plasma_energy_over_polarisations_eV": 3.89, "polarisation_of_plasmon_and_onset": "along c", "lowest_plasmon_eV": 9.84, "interband_onset_eV": null, "reflectance_percent": {"450 nm": 71, "550 nm": 72, "633 nm": 73, "650 nm": 73}, "permittivity_at_633_nm": {"ε1": -17, "ε2": 54}, "interband_ε2": {"0.5 eV": 127, "0.75 eV": 95, "1 eV": 85, "1.25 eV": 74, "1.5 eV": 66, "2 eV": 51, "3 eV": 28, "5 eV": 7.6}, "plasmonic_quality_−ε1/ε2_at_633_nm": 0.32, "colour_CIELAB": {"L*": 88, "a*": 1, "b*": 1, "C*": 1}, "sunlight_absorbed_by_an_opaque_piece_percent": 27, "daylight_through_a_10_nm_film_percent": 7, "width_of_hyperbolic_range_eV": 0.0, "absorption_of_a_small_sphere_in_water_um2_per_um3": {"400 to 700 nm": 6.1, "700 to 1350 nm": 2.0}, "mean_interband_ε2_from_800_to_2500_nm": 86}, "structure": {"cell": {"a": 7.911, "b": 4.505, "c": 4.213}, "sites": [["Ni", "4c", 0, 0.1652, 0.25], ["Ru", "8g", 0.1617, 0.6755, 0.25]], "relaxed_in": "r²SCAN", "starting_structure": "a calculated one from the Alexandria database"}, "ground_state": {"method": "r²SCAN", "program": "dft", "energy_above_hull_meV_per_atom": 68, "magnetic_order": "none"}, "notes_on_the_results": {"notes": ["The free electrons' plasma energy is 4.57 eV (3.9 along a, 4.3 along b and 5.4 along c). The plasmon is given for light polarised along c, where the crystal conducts best. With the transitions between bands, the lowest plasmon lies at 9.84 eV, where that polarisation's ε₁ rises through zero and ε₂, with the free electrons' part, is 1.6.", "For light polarised along c, the ε₂ of the transitions between bands is already over 1 at 0.3 eV, the lowest energy that is looked at, so no onset is given. A clear window, in which it stays under 1 just above the plasmon, is looked for only where the plasmon lies under 5 eV.", "At 633 nm, depending on the polarisation, it reflects 74% along a, 70% along b and 76% along c, a contrast of 6 points.", "The absorption of a small sphere of it in water has no strong, clear peak between 0.5 and 5 eV, but rises to 44 μm² per μm³ by 5 eV. The sphere's plasmon needs ε₁ near −3.5 and a small ε₂.", "From 0.46 eV to 1.77 eV, ε₁ is negative for one polarisation and positive for another. But to count as hyperbolic it has to be larger in size than ε₂ in both, and no such range is 0.05 eV wide. Within that stretch it comes nearest at 0.88 eV, where ε is 16 + 89i along a, 3.3 + 87i along b and −26 + 98i along c."]}, "run_times": {"this_property": ["r²SCAN single point with independent-particle optics (6 atoms, 900 k-points, 450-point k-mesh for the optics, 107 bands, k·p interpolation between the k-points): 82 s on 4 vCPUs (AMD EPYC)."]}}